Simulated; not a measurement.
{"formula": "TiGeTe6", "space_group": "C2/m", "property": "surface energy and band edges", "of": {"face": "(2 0 -1)", "termination": "Te, with Te at 0.39 Å and Te at 1.16 Å beneath it as cut"}, "method": {"name": "r²SCAN+rVV10 on a slab, with HSE06 for the band edges that are marked so", "program": "dft", "known_error": "In our tests on ten faces, ionisation energies were on average 0.4 eV off in HSE06 and 0.8 in r²SCAN, and up to 1.1 and 1.7 too low (MgO), and seven faces' affinities 0.3 and 0.4 eV off on average, and up to 0.9 and 1.2; the surface energy is untested."}, "notes": ["Layers, chains or molecules can stay where the learned potential left them, with forces under the limit, so the outer atoms' moves are unsure.", "The cut breaks no bond between nearest neighbours.", "The slab is bare and stoichiometric. A learned potential (PET-OMat) chose its cut and starting positions, from which r²SCAN+rVV10 relaxed it, with its middle held. A reconstruction may have been missed.", "The values leave out spin–orbit coupling."], "caution": "The crystal's structure or ground state is in some doubt; see the notes after the results.", "structure": {"cell": {"a": 14.289, "b": 3.916, "c": 17.631, "beta": 104.96}, "sites": [["Ti", "4i", 0.2357, 0, 0.2598], ["Ge", "4i", 0.2203, 0, 0.4066], ["Te", "4i", 0.0893, 0, 0.1163], ["Te", "4i", 0.1281, 0, 0.6545], ["Te", "4i", 0.1831, 0, 0.8202], ["Te", "4i", 0.3456, 0, 0.9812], ["Te", "4i", 0.3746, 0, 0.5361], ["Te", "4i", 0.4149, 0, 0.7459]], "relaxed_in": "r²SCAN+rVV10", "starting_structure": "a calculated one from the Materials Project", "slab": {"atoms": 48, "thickness_A": 21.2, "surface_cell": {"a": 3.92, "b": 17.34, "gamma": 83.5}}}, "values": {"surface_energy_J_per_m2": 0.19, "ionisation_energy_eV": 4.89, "electron_affinity_eV": 4.5, "ionisation_energy_hse06_eV": 4.92, "electron_affinity_hse06_eV": 4.36, "gap_at_face_eV": 0.38, "tensile_surface_stress_averaged_over_directions_N_per_m": 0.1, "outer_atoms_move_out_from_slab_middle_A": {"Te": 0.03}}, "ground_state": {"method": "r²SCAN+rVV10", "program": "dft", "energy_above_hull_meV_per_atom": 0, "magnetic_order": "none"}, "notes_on_the_results": {"notes": ["The remaining notes are on the crystal's structure and ground state.", "In r²SCAN+rVV10, a gap as narrow as this crystal's is often half the real one, or less."]}, "run_times": {"this_property": ["The learned potential PET-OMat, first guess at the structure, which DFT may not use (16 atoms): 12 s on 4 vCPUs (AMD EPYC).", "The learned potential PET-OMat, screening and relaxations of candidate slabs, 3 runs (at most 128 atoms): from 84 s (1 face) to 7.8 min (15 faces) on 16 vCPUs (AMD EPYC), summing to 11 min.", "r²SCAN+rVV10 relaxation in a fixed cell, 6 runs (cell with vacuum): from 57 s (48 atoms, 12 k-points, 2 steps) to 2.8 min (80 atoms, 6 k-points, 8 steps) on 16 vCPUs (AMD EPYC), summing to 8.9 min.", "r²SCAN+rVV10 single point, 12 runs: from 11 s (32 atoms, 5 k-points, cell with vacuum) to 80 s (80 atoms, 8 k-points, cell with vacuum) on 16 vCPUs (AMD EPYC), summing to 6.4 min.", "r²SCAN+rVV10 single point with band energies, 4 runs: from 9 s (16 atoms, 48 k-points, bands at 1 k-point) to 3.6 min (80 atoms, 8 k-points, bands at 16 k-points, cell with vacuum) on 16 vCPUs (AMD EPYC), summing to 7.2 min.", "r²SCAN+rVV10 single point with band energies (16 atoms, 40 k-points, bands at 1 k-point): 25 s on 4 vCPUs (AMD EPYC).", "HSE06 single point with band energies (16 atoms, 40 k-points, bands at 9 k-points): 46 s on 32 vCPUs (AMD EPYC).", "HSE06 single point (16 atoms, 40 k-points): 4.5 min on 32 vCPUs (AMD EPYC).", "HSE06 single point, 3 runs (5 k-points, cell with vacuum): from 77 s (32 atoms) to 5.1 min (48 atoms) on 16 vCPUs (AMD EPYC), summing to 7.9 min.", "Together these used 14 vCPU-hours.", "These runs were for 3 cuts of its faces together."]}}